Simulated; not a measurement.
{"formula": "Ag2HgF5", "space_group": "C2/c", "property": "orbital make-up of the electronic states", "method": {"name": "r²SCAN, with Löwdin's projections of the states", "program": "our DFT code", "known_error": "In our tests on 61 crystals, our DFT code and VASP agreed within 0.05 eV on a centre and 1 point on a share nine times in ten, but another choice of orbitals often changes a share by 10 to 60% of itself, and typically moves a centre by 0.1 eV, or by 0.3 for an early metal's d and 0.7 for a metal's p."}, "notes": ["Our DFT code projects the states on free atoms' orbitals, made orthogonal by Löwdin's method, and our own script averages over energy, so counts and shares are approximate.", "A shell's centre is the mean energy of the middle 80% of its filled states, over all its element's atoms, and its marks are the means around their 10% and 90% points. Its count includes its share of the bonds, so a formally empty shell has one too.", "What a shell has below the lowest energy that is counted, as in the 2s bands of N, O and F, is left out, so its count can be short.", "Energies are from the Fermi level, and states are counted down to −12 eV, or −17 for Hg 5d. A shell may have gaps between its marks, so its centre is a mean and needn't be a level. Weight in a distant band can pull a mark far out, and the centre too.", "Densities of states are of both spins, and are converged to about 5%, except beside narrow peaks and in dips. Those at the Fermi level are averaged over about 0.1 eV, so beside a steep edge they take in its tail.", "The rest of the states lies in shells that aren't named, such as most elements' outer s, or in no orbital, as between the atoms. Most metals' empty p shells aren't projected on, so their neighbours' counts and shares take in part of that weight.", "These states are calculated without spin–orbit coupling, which would split Hg 5d.", "The remaining notes are on the crystal's structure and ground state.", "Without a U, r²SCAN can turn an insulating oxide or halide with moments into a metal.", "r²SCAN can give a metal moments that are too large, or that the real one lacks, and can choose the wrong order."], "caution": "The crystal's structure or ground state is in some doubt; see the notes after the results.", "structure": {"cell": {"a": 14.629, "b": 5.566, "c": 5.918, "beta": 91.8}, "sites": [["Ag", "8f", 0.0729, 0.238, 0.5474], ["Hg", "4c", 0.25, 0.25, 0], ["F", "4e", 0, 0.0528, 0.25], ["F", "8f", 0.1067, 0.4421, 0.8519], ["F", "8f", 0.1905, 0.0428, 0.3171]], "relaxed_in": "r²SCAN", "starting_structure": "a calculated one from the Alexandria database"}, "values": {"filled_shells": {"Ag 4d": {"electrons_per_atom": 9.6, "centre_eV": -2.02, "lower_mark_eV": -4.6, "upper_mark_eV": -0.9}, "Hg 5d": {"electrons_per_atom": 9.9, "centre_eV": -5.03, "lower_mark_eV": -6.5, "upper_mark_eV": -2.5}, "F 2p": {"electrons_per_atom": 5.7, "centre_eV": -3.9, "lower_mark_eV": -5.8, "upper_mark_eV": -1.5}}, "states_at_the_fermi_level_per_eV_per_atom": 0.11, "mean_states_per_eV_per_atom_in_ranges_from_the_fermi_level": {"−1.5 to 0 eV": 0.74, "−0.3 to 0 eV": 0.35, "0 to 0.3 eV": 0.15, "0 to 1.5 eV": 0.088}, "shares_at_the_fermi_level_percent": {"Ag 4d": 66, "F 2p": 30, "the rest": 3}, "states_at_the_fermi_level_per_eV_per_atom_of_its_element": {"Ag 4d": 0.29, "Hg 5d": 0.003, "F 2p": 0.053}}, "ground_state": {"method": "r²SCAN", "program": "our DFT code", "energy_above_hull_meV_per_atom": 29, "magnetic_order": "antiferromagnetic", "kind_of_order_is_decided_in_this_method": false}, "notes_on_the_results": {"notes": ["Within 1.5 eV of the Fermi level the density of states, per eV and atom and averaged over about 0.1 eV, is highest (1.80) at the lower end of that range. Unaveraged, it is under 0.002, as in a gap or a very light band, from about +0.68 to +1.08 eV.", "The remaining notes are on the crystal's structure and ground state.", "The magnetic order is undecided, since the lowest states are too close to rank with confidence."]}, "run_times": {"this_property": ["Our DFT code, r²SCAN single point with density of states (32 atoms, 120 k-points, 693-point k-mesh for the density of states, spin-polarised): 5.2 min on 16 vCPUs (AMD EPYC)."]}}